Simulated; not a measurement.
{"formula": "Cu2ZnGeTe4", "space_group": "I-4", "property": "surface energy and work function", "of": {"face": "(0 0 1)", "terminations": ["half a plane of CuZn, with 2 Te at 1.47 Å beneath it as cut", "half a plane of CuZn, with 2 Te at 1.47 Å beneath it as cut"]}, "method": {"name": "r²SCAN+rVV10 on a slab", "program": "dft", "known_error": "In our r²SCAN tests, work functions were 0.2 eV too low on average and up to 0.7 (37 faces of 16 crystals), and five elements' mean surface energies within 21% of measurement; compounds' are untested."}, "notes": ["The surface stress is rough: in our test on one face of a metal, it went from 0.8 to 1.9 N/m with the mesh and the thickness.", "The cut leaves half of one plane on each side, and a face that ends in a whole plane can have very different values.", "The cut breaks 5.6 Cu–Te (2.54 Å) and 5.6 Zn–Te (2.62 Å) bonds per nm², for the two new faces together.", "The slab's two sides end in the same planes, but their atoms may lie differently, so its energy and stress are their means, and any pair of numbers has one for each.", "The slab is bare and stoichiometric. A learned potential (PET-OMat) chose its cut and starting positions, from which r²SCAN+rVV10 relaxed it, with its middle held. A reconstruction may have been missed, and no other thickness was tried.", "The values leave out spin–orbit coupling.", "The remaining notes are on the crystal's structure and ground state.", "r²SCAN+rVV10 puts Cu's and Ag's filled d levels too high, so such a compound's gap is typically 0.6 to 1.1 eV too narrow, and can close."], "caution": "Some of these results are doubtful; see the notes after them.", "structure": {"cell": {"a": 5.992, "c": 11.922}, "sites": [["Cu", "2a", 0, 0, 0], ["Cu", "2c", 0, 0.5, 0.25], ["Zn", "2b", 0, 0, 0.5], ["Ge", "2d", 0, 0.5, 0.75], ["Te", "8g", 0.239, 0.2491, 0.1236]], "relaxed_in": "r²SCAN+rVV10", "starting_structure": "a calculated one from the Materials Project", "slab": {"atoms": 48, "thickness_A": 17.9, "surface_cell": {"a": 5.99, "b": 11.98, "gamma": 90.0}}}, "values": {"mean_surface_energy_J_per_m2": 0.69, "work_function_eV": null, "mean_tensile_surface_stress_averaged_over_directions_N_per_m": 0.4, "outer_atoms_move_out_from_slab_middle_A": [{"Cu": -2.29, "Zn": -1.82}, {"Cu": -2.23, "Zn": -1.88}]}, "ground_state": {"method": "r²SCAN+rVV10", "program": "dft", "energy_above_hull_meV_per_atom": 11, "magnetic_order": "none"}, "notes_on_the_results": {"notes": ["The crystal has next to no gap, but the slab has one of 0.20 eV, and its Fermi level is taken at the middle of that. So its levels are unreliable, and aren't given as values.", "Relaxing forms new Cu–Ge bonds of 2.45 Å.", "It moves Cu atoms by up to 2.4 Å, so the values are of a face that has rearranged, and may no longer end as it was cut.", "Another cut of this face gives 0.72 J/m², as the mean of its two sides.", "Another cut of this face gives 0.75 J/m², as the mean of its two sides."]}, "run_times": {"this_property": ["The learned potential PET-OMat, first guess at the structure, which DFT may not use (8 atoms): 7 s on 4 vCPUs (Intel Xeon).", "The learned potential PET-OMat, screening and relaxations of candidate slabs, 3 runs (at most 112 atoms): from 49 s (1 face) to 3.2 min (14 faces) on 16 vCPUs, summing to 5.4 min.", "r²SCAN+rVV10 relaxation in a fixed cell, 6 runs (cell with vacuum): from 4.7 min (24 atoms, 35 k-points, 4 steps) to 50 min (48 atoms, 20 k-points, 5 steps) on 16 vCPUs (AMD EPYC), summing to 2.6 h.", "r²SCAN+rVV10 single point, 11 runs: from 56 s (8 atoms, 1,064 k-points) to 17 min (48 atoms, 50 k-points, cell with vacuum) on 16 vCPUs, summing to 65 min.", "r²SCAN+rVV10 single point with band energies, 3 runs (cell with vacuum): from 3.4 min (24 atoms, 80 k-points, bands at 29 k-points) to 32 min (48 atoms, 50 k-points, bands at 22 k-points) on 16 vCPUs, summing to 64 min.", "Together these used 78 vCPU-hours.", "These runs were for 6 cuts of its faces together."]}}